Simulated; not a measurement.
{"formula": "Ti5PtZn2", "space_group": "I4/mmm", "property": "Bader charges", "method": {"name": "r²SCAN, with Bader's analysis of the density", "program": "our DFT code", "known_error": "In our tests on over 100 crystals, our DFT code's and VASP's mean charges of an element differed by 0.01 e in the median, and by about 0.3 e at most, in perchlorates, where our DFT code's match a calculation with all the electrons."}, "notes": ["A Bader charge is not an oxidation state: in a salt it's usually smaller, and in an alloy it also counts how the atoms share the space.", "Our own script averages the atoms' charges, and gives any maximum of the density on a bond between two like atoms of a non-metal or metalloid to those atoms.", "Electrons between the atoms, as in an electride, count as an atom's unless the density has a maximum there.", "The values leave out spin–orbit coupling.", "The remaining notes are on the crystal's structure and ground state.", "r²SCAN can give a metal moments that are too large, or that the real one lacks, and can choose the wrong order."], "structure": {"cell": {"a": 3.876, "c": 16.814}, "sites": [["Ti", "2a", 0, 0, 0], ["Ti", "8g", 0, 0.5, 0.1302], ["Pt", "2b", 0, 0, 0.5], ["Zn", "4e", 0, 0, 0.2511]], "relaxed_in": "r²SCAN", "starting_structure": "a calculated one from the Alexandria database"}, "values": {"mean_charges_e": {"Ti": 0.91, "Pt": -2.6, "Zn": -0.99}, "mean_basin_volumes_Å3": {"Ti": 12.4, "Pt": 27.6, "Zn": 18.2}}, "ground_state": {"method": "r²SCAN", "program": "our DFT code", "energy_above_hull_meV_per_atom": 94, "magnetic_order": "antiferromagnetic"}, "run_times": {"this_property": ["Our DFT code, r²SCAN single point with Bader charges (8 atoms, 1,152 k-points, spin-polarised): 32 s on 16 vCPUs (AMD EPYC)."]}}